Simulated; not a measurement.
{"step": "cyclo[C(CH2CH3)CH2CH2CH2CH]* → cyclo[C(CH2CH3)CH2CH2CHCH]* + H*", "face": "NiSi₂(111)", "about": "Part of a network of reactions for the thermal atomic layer deposition of NiSi2 on itself. The slab was cut from the crystal at rev-vdW-DF2's lattice (a = 5.437 Å), and is 10.9 Å thick, with its lowest 50% of atoms held and Si outermost. In rev-vdW-DF2 it had the lowest surface energy of 18 endings of 9 low-index faces that aren't polar, each in its smallest cell, at chemical potentials midway between those of the film's equilibria with its two neighbouring solids. In rev-vdW-DF2's tests of this slab with Cl, CO and an adatom, a finer k-mesh than the energies' moved an energy of adsorption by up to 0.02 eV (2.5%), a wider cell (where the site was the same) by 0.009 eV (1.1%), and more held layers by 0.01 eV (1.2%), where the percentages are of those energies' mean size.", "method": "Plane-wave PAW DFT in our DFT code. rev-vdW-DF2 made the structures and vibrations, from starts that learned potentials proposed, and r²SCAN+rVV10, optB88-vdW and RPBE are single points on those structures. optB88-vdW is close kin to rev-vdW-DF2, so their agreement shows little, and RPBE has no dispersion, so it binds large fragments too weakly. A star marks what is adsorbed. Each fragment is alone in its cell on a clean face, where a film that grows is crowded and rough. Energies are electronic, with no zero-point energy unless they say so. The slab is Ni36Si72, with its lowest 54 atoms held, in a cell of 1.15 nm² by 30 Å, with a dipole correction. Its k-mesh is 2×2 shifted for structures and 3×3 shifted for energies, which are extrapolated from a Gaussian smearing of 0.2 eV. Each energy had a search for lower electronic states. rev-vdW-DF2's also tested for a magnet, and the other methods have spin only where it found one. Wavenumbers are with the slab held still, so by the reduced mass the stretch of a bond to one of its atoms is too low, by up to about half where that atom is much the lighter. Reactants and products are each at their lowest found, and apart, from runs that aren't among those timed here. Free molecules and solids were relaxed in rev-vdW-DF2 too, in cells and meshes of their own, and each method has one cutoff for them and the slab. Atoms count as bonded within 1.22 times the sum of their covalent radii plus 0.1 Å, and hollows of different stacking aren't told apart.", "search": "The learned potential PET-MAD began 18 scans and 40 guesses with the bonds half made, and refined the lowest, which it also tried at 24 other places. Another learned potential climbed from 32 copies of the lowest tops. DFT tried 3 of the lowest paths, and a lower one may exist. Moves between sites and conformers are taken to be faster than the step. One calculator jumped between all these structures, which is the likely cause of any warning on its trajectory's energy.", "known_errors": ["Against 15 barriers of small molecules on Ru, Rh, Ir and NiAl, derived from measurements (three are those of functionals that match molecular beams, one of them RPBE), the mean absolute error was 0.41 eV (46% of the mean size) in rev-vdW-DF2, 0.50 (55%) in r²SCAN+rVV10, 0.35 (39%) in optB88-vdW and 0.16 (18%) in RPBE. On average rev-vdW-DF2 put the 7 from the gas 0.56 eV (77%) too low, the 5 splittings on the surface 0.29 eV (31%) too low and the 3 recombinations 0.28 eV (22%) too high. In rev-vdW-DF2, 29 differences between them of over 0.2 eV (0.87 on average) were 58% off, and 86% had the right sign. So rev-vdW-DF2 missed our pass mark (0.2 eV and 25%, with differences under 50% off and 85% right in sign). RPBE met it. Trends between faces are barely tested. No measured case had a halogen, a precursor or a large ligand, or was on Mo or a silicide.", "A random 162 steps were searched again on PET-MAD alone, about three times as hard and from another seed. In rev-vdW-DF2 its top was over 0.1 eV lower (about 14% of a typical barrier) in 24, and that much higher in 11. Only 10 of the lower ones were converged saddles that lead to the products, and those were at most 0.5 eV lower.", "As a test of the program alone, VASP made r²SCAN+rVV10 single points on the same structures for 1099 steps of smaller fragments without spin. Its barriers differed from our DFT code's by a mean 0.004 eV (0.6% of their mean size), and by at most 0.03."], "outcome": "The top is a saddle that was converged on DFT's forces, with a negative curvature along its mode. DFT relaxations from its two sides gave the structures before and after it. Those could stop at 0.05 eV/Å, so either may be a shelf and no true minimum.", "top_above_the_reactants_eV": {"rev-vdW-DF2": 0.98, "r²SCAN+rVV10": 0.98, "optB88-vdW": 1.01, "RPBE": 0.89, "range": "0.12 eV, 12% of their mean size (0.03 eV without RPBE)"}, "top_above_the_free_molecule_eV": {"rev-vdW-DF2": -0.15, "r²SCAN+rVV10": -0.27, "optB88-vdW": -0.19, "RPBE": 1.12, "range": "1.39 eV, 321% of their mean size (0.12 eV without RPBE)", "signs": "differ, but only by RPBE's"}, "reaction_energy_eV": {"rev-vdW-DF2": 0.08, "r²SCAN+rVV10": -0.02, "optB88-vdW": 0.03, "RPBE": -0.18, "range": "0.26 eV, of values near zero (0.10 eV without RPBE)", "signs": "differ, but only by RPBE's"}, "rates": {"about": "By transition-state theory, at kT/h over the highest in free energy of the top and the two sides, with no tunnelling, diffusion or count of equivalent paths. Where two fragments meet, a constant is per site, and is to be multiplied by both coverages. The adsorbate's atoms vibrate harmonically on a rigid slab, with imaginary modes and those under 50 cm⁻¹ raised to that, which understates the entropy of what is loosely bound.", "°C": [200, 300, 400], "forward": {"rev-vdW-DF2_zero_point_change_to_the_top_eV": -0.18, "rev-vdW-DF2_prefactor_over_the_top_at_300_°C_per_s": "4.1e+13", "log10_rate_constant_per_s": {"rev-vdW-DF2": [5.0, 6.6, 7.8], "r²SCAN+rVV10": [5.0, 6.6, 7.7], "optB88-vdW": [4.7, 6.3, 7.5], "RPBE": [6.0, 7.4, 8.4], "range": [1.3, 1.1, 0.9], "range_without_RPBE": [0.3, 0.3, 0.3]}}, "backward": {"rev-vdW-DF2_zero_point_change_to_the_top_eV": -0.06, "rev-vdW-DF2_prefactor_over_the_top_at_300_°C_per_s": "2.7e+12", "log10_rate_constant_per_s": {"rev-vdW-DF2": [3.5, 5.1, 6.2], "r²SCAN+rVV10": [2.3, 4.1, 5.4], "optB88-vdW": [2.6, 4.4, 5.6], "RPBE": [1.7, 3.6, 5.0], "range": [1.8, 1.5, 1.2], "range_without_RPBE": [1.2, 1.0, 0.8]}}, "from_the_gas": {"about": "Of an ideal gas that is trapped at every collision, and then either leaves or takes this step, on 15 sites a nm².", "collisions_per_site_and_s_at_10_Pa": [8200.0, 7500.0, 6900.0], "log10_chance_per_collision": {"rev-vdW-DF2": [-2.5, -2.9, -3.1], "r²SCAN+rVV10": [-1.3, -1.8, -2.2], "optB88-vdW": [-2.1, -2.5, -2.8], "RPBE": [-16.0, -14.0, -12.6], "range": [14.7, 12.2, 10.4], "range_without_RPBE": [1.2, 1.1, 0.9]}}}, "in_rev-vdW-DF2": {"apart": {"cyclo[C(CH2CH3)CH2CH2CH2CH]*": "C to 1 Si (×2)", "cyclo[C(CH2CH3)CH2CH2CHCH]*": "C to 1 Si", "H*": "H to 1 Si"}, "along_the_path": {"before": {"eV_against_the_top_on_the_structures_mesh": -0.44, "parting_C11–H13_Å": 1.11, "bonded": "no bond to the slab"}, "top": {"eV_against_the_top_on_the_structures_mesh": 0.0, "parting_C11–H13_Å": 1.38, "bonded": "C to 1 Si; H to 1 Si"}, "after": {"eV_against_the_top_on_the_structures_mesh": -0.53, "parting_C11–H13_Å": 2.58, "bonded": "C to 1 Si; H to 1 Si"}}, "at_the_top": {"bonds_to_the_slab_Å": {"C8–Si(s)": [2.06], "H13–Si(s)": [1.74]}, "own_bonds_Å": {"C1–C5": 1.53, "C5–C8": 1.54, "C8–C9": 1.46, "C9–C11": 1.4, "C11–H13": 1.38, "C11–C14": 1.53, "C8–C17": 1.55, "C14–C17": 1.55}, "bader_charge_e": -0.49, "bader_charges_e": {"C1": 0.03, "C5": 0.05, "C8": -0.43, "C9": -0.05, "C11": -0.05, "C14": 0.04, "C17": 0.03}, "work_function_eV": {"clean": 4.74, "with_it": 4.03}, "largest_move_of_a_slab_atom_Å": 0.1, "wavenumbers_cm-1": "763i 61 78 79 109 142 156 185 206 263 303 335 442 536 580 653 749 757 776 810 845 895 917 939 972 1002 1018 1042 1058 1107 1144 1169 1200 1238 1259 1267 1285 1300 1335 1356 1413 1420 1431 1445 1449 1469 2901 2917 2929 2944 2954 2957 2975 3005 3010 3025 3080", "structure_Å": "C1 0.00 0.00 4.13; H2 0.89 -0.18 4.76; H3 -0.76 -0.74 4.42; H4 -0.39 1.00 4.38; C5 0.31 -0.13 2.64; H6 0.61 -1.16 2.40; H7 -0.62 0.06 2.07; C8 1.42 0.82 2.15; C9 1.23 2.23 2.48; H10 0.26 2.73 2.44; C11 2.44 2.89 2.76; H12 2.42 3.82 3.33; H13 2.86 3.51 1.60; C14 3.52 1.84 3.01; H15 3.85 1.88 4.06; H16 4.41 2.02 2.39; C17 2.84 0.49 2.67; H18 3.43 -0.10 1.94; H19 2.75 -0.14 3.57; Si(s) 1.38 0.72 0.10; Si(s) 3.29 4.01 0.00"}}, "notes": ["In RPBE the reactant lies above the free molecule at this structure, so that method's rates here mean little.", "No barrier was sought between the gas and its adsorbed state."], "run_times": ["a search for a fragment's poses with the learned potential PET-MAD (127 atoms): 1,090 s on 16 vCPUs (AMD EPYC).", "a search for a step's saddles with the learned potential PET-MAD (127 atoms): 2,535 s on 16 vCPUs (AMD EPYC).", "rev-vdW-DF2 search for a saddle and its ends in our DFT code, with the learned potential PET-MAD choosing the steps (127 atoms): 945 s on 16 vCPUs (AMD EPYC).", "rev-vdW-DF2 relaxation of a slab in our DFT code (108 atoms): 33 s on 16 vCPUs (AMD EPYC).", "rev-vdW-DF2 single point on a slab in our DFT code, with a search for lower electronic states, 3 runs (108 to 127 atoms): 26 to 825 s each on 16 vCPUs (AMD EPYC, Intel Xeon).", "r²SCAN+rVV10 single point on a slab in our DFT code, with a search for lower electronic states, 2 runs (108 to 127 atoms): 154 to 626 s each on 16 vCPUs (AMD EPYC, Intel Xeon).", "optB88-vdW single point on a slab in our DFT code, with a search for lower electronic states, 2 runs (108 to 127 atoms): 47 to 184 s each on 16 vCPUs (AMD EPYC, Intel Xeon).", "RPBE single point on a slab in our DFT code, with a search for lower electronic states, 2 runs (108 to 127 atoms): 34 to 154 s each on 16 vCPUs (AMD EPYC, Intel Xeon).", "searches for saddles and their ends with a learned potential, and not DFT (127 atoms): 8 s on one shared H100.", "rev-vdW-DF2 force constants of an adsorbate by finite differences in our DFT code, 4 runs (127 atoms): 665 to 2,540 s each on 16 vCPUs (Intel Xeon)."]}